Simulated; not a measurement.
{"formula": "V2Ga3Al4", "space_group": "C2/m", "property": "orbital make-up of the electronic states", "method": {"name": "r²SCAN, with Löwdin's projections of the states", "program": "our DFT code", "known_error": "In our tests on 61 crystals, our DFT code and VASP agreed within 0.05 eV on a centre and 1 point on a share nine times in ten, but another choice of orbitals often changes a share by 10 to 60% of itself, and typically moves a centre by 0.1 eV, or by 0.3 for an early metal's d and 0.7 for a metal's p."}, "notes": ["Our DFT code projects the states on free atoms' orbitals, made orthogonal by Löwdin's method, and our own script averages over energy, so counts and shares are approximate.", "A shell's centre is the mean energy of the middle 80% of its filled states, over all its element's atoms, and its marks are the means around their 10% and 90% points. Its count includes its share of the bonds, so a formally empty shell has one too.", "Energies are from the Fermi level, and states are counted down to −17 eV. A shell may have gaps between its marks, so its centre is a mean and needn't be a level. Weight in a distant band can pull a mark far out, and the centre too.", "Densities of states are of both spins, and are converged to about 5%, except beside narrow peaks and in dips. Those at the Fermi level are averaged over about 0.1 eV, so beside a steep edge they take in its tail.", "The rest of the states lies in shells that aren't named, such as most elements' outer s, or in no orbital, as between the atoms. Most metals' empty p shells aren't projected on, so their neighbours' counts and shares take in part of that weight."], "values": {"filled_shells": {"V 3d": {"electrons_per_atom": 4.1, "centre_eV": -1.55, "lower_mark_eV": -4.3, "upper_mark_eV": -0.4}, "Ga 4s": {"electrons_per_atom": 1.1, "centre_eV": -6.69, "lower_mark_eV": -10.7, "upper_mark_eV": -2.1}, "Ga 4p": {"electrons_per_atom": 2.2, "centre_eV": -4.35, "lower_mark_eV": -8.9, "upper_mark_eV": -1.2}, "Al 3p": {"electrons_per_atom": 2.1, "centre_eV": -4.34, "lower_mark_eV": -9.3, "upper_mark_eV": -1.2}}, "states_at_the_fermi_level_per_eV_per_atom": 0.36, "mean_states_per_eV_per_atom_in_ranges_from_the_fermi_level": {"−1.5 to 0 eV": 0.55, "−0.3 to 0 eV": 0.32, "0 to 0.3 eV": 0.48, "0 to 1.5 eV": 0.59}, "shares_at_the_fermi_level_percent": {"V 3d": 61, "Al 3p": 14, "Ga 4p": 14, "Ga 4s": 2, "the rest": 9}, "states_at_the_fermi_level_per_eV_per_atom_of_its_element": {"V 3d": 0.97, "Ga 4s": 0.027, "Ga 4p": 0.14, "Al 3p": 0.11}}, "structure": {"cell": {"a": 9.113, "b": 3.671, "c": 8.473, "beta": 111.37}, "sites": [["V", "4i", 0.3466, 0, 0.7842], ["Ga", "2a", 0, 0, 0], ["Ga", "4i", 0.3219, 0, 0.4448], ["Al", "4i", 0.0093, 0, 0.6731], ["Al", "4i", 0.3262, 0, 0.1116]], "relaxed_in": "r²SCAN", "starting_structure": "a calculated one from the Alexandria database"}, "ground_state": {"method": "r²SCAN", "program": "our DFT code", "energy_above_hull_meV_per_atom": 89, "magnetic_order": "none"}, "notes_on_the_results": {"notes": ["Within 1.5 eV of the Fermi level the density of states, per eV and atom and averaged over about 0.1 eV, is highest (0.94) at +1.20 eV. Within 1.5 eV of the Fermi level it is lowest (0.32) at −0.20 eV."]}, "run_times": {"this_property": ["Our DFT code, r²SCAN single point with density of states (9 atoms, 11×11×11 k-mesh, 20×20×20 k-mesh for the density of states): 95 s on 16 vCPUs (AMD EPYC)."]}}